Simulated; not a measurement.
{"film": "amorphous Ga–Zn oxide (Ga:Zn = 5:1)", "defect": "one H in an oxygen vacancy", "method": "Plane-wave PAW DFT in VASP 6.6.1, with the potentials In_d, Ga_d_GW, Zn, O and H, at 450 eV, in a periodic amorphous cell of about 72 metal atoms, made self-consistent at the one k-point (¼, ¼, ¼). Each run begins with a rough one in PBEsol, which in a charged cell gives a BRMIX warning, as it starts from neutral atoms. Every run is a single point at a structure that r²SCAN relaxed in our DFT code, in a cell that a learned potential had quenched. A defect's structure is a minimum from a search about one site. It needn't be the lowest there, nor its charge the stable one. The cell has one defect for about 100 O, and a uniform background cancels any charge. Its O are matched to the perfect film's by the least movement, which also names any vacant site, and a distance from the defect is from the nearest of that site and its H. r²SCAN and LAK are meta-GGAs, and HSE06 is a screened hybrid. A shift is a core electron's binding energy, as XPS sees it, less its element's mean in the perfect cell. An initial-state shift has no hole, and is that of the depth of r²SCAN's 1s level, for the metals too. A shift with the hole comes from the cost in total energy of taking an electron from one atom's O 1s, In 3d, Ga 2p or Zn 2p shell and out of the cell, while the valence electrons relax, without spin, and the atoms and the other core electrons are held. That cost less the 1s level's depth is set against its mean over eight O, or two atoms of that metal, drawn at random from the perfect cell, and the difference is added to the initial-state shift. A defect's cell is aligned with the perfect one on the levels of the half of the atoms that lie furthest from the defect. The atoms described are any hydroxyl's O, the nearest metal to any H on metal and, where electrons are trapped, the nearby metal or pair of metals whose spheres gain most s electrons in r²SCAN. Beside an H, those must also match the metals that hold the electrons in our DFT code. If that leaves no O or no metal, the most changed one is added, which is that within 4 Å whose 1s level the defect moves most, up or down. In, Ga and Zn count as bonded to O within 2.65, 2.35 and 2.5 Å, and to H within 2.45, 2.2 and 2.25, and H to O within 1.3.", "film's_making": "The film is modelled by 8 cubic, periodic and stoichiometric cells of 174 atoms, with no surface and no hydrogen of their own. A learned potential cooled each from a melt, at 10 K/ps from 1,900 to 700 K, at no pressure. r²SCAN relaxed the cells to zero pressure, though a cube keeps a shear stress of about 1 GPa, and aged them: it put a vacancy (neutral, and +2) or a proton at each O, or a hydride beside each metal atom, relaxed, undid that and relaxed again, and kept any form that was over 0.04 eV lower with no O–O or metal–metal bond. A wider search can still find lower ones. A sputtered or ALD film isn't made so, and its structure may differ.", "known_errors": "An initial-state shift can have the wrong sign beside a defect: in our first 450 or so defects, r²SCAN's hole added 0.4 to 1.0 eV at a hydroxyl, and took 0.3 to 1.0 eV from a metal with trapped electrons, 0.2 ± 0.1 from a hydride's metal and 0.1 ± 0.2 from an O beside a vacancy. Beside a charged defect that was alone, with no free carriers, the shifts would be roughly 0.2 eV higher for each positive charge and lower for each negative one, which can be 100% of them, and that isn't added. The few drawn atoms leave the zero of the shifts with a hole unsure by about 0.04 eV, or 8% of a shift of 0.5 eV. In five defects' cells, a cutoff of 600 eV or four k-points moved r²SCAN's shifts by at most 0.01 eV, or 2% of their mean size. Between gases, such shifts were within about 5% of those of PySCF with all electrons, though each metal had only two or three gases. No larger cell was tried, and no second code has repeated a film.", "lab_check": "Against hydroxyls' measured O 1s shifts in eight crystalline hydroxides and oxyhydroxides, r²SCAN's were 14% (0.16 eV) off on average, mostly too small, which passes our bar of 25%. LAK's and HSE06's were 12% off. In amorphous InGaZnO₄, ZnGa₂O₄ and ZnAl₂O₄, seven separations of O 1s from a metal's line, less the same in that metal's own oxide, were 92% (0.23 eV) off in r²SCAN, which misses that bar, though the sources themselves scatter by 0.1 to 0.3 eV. The shifts of metal–metal bonds in GaSe and InSe had the right sign and were 33% too small, but are too few for a test. No shift at a vacancy or a hydride was checked.", "series": "XPS shifts: single H atoms in oxygen vacancies in amorphous Ga–Zn oxide (Ga:Zn = 5:1)", "cell": {"name": "cell 3, site 92", "atoms_with_no_defect": "Ga60 Zn12 O102", "side_Å": 12.83, "film's_density_g/cm³": 5.2}, "charge": "−1", "hydrogen_is": "H on metal", "metals_about_the_vacant_site_in_the_perfect_film": "Ga3", "atoms_within_4_Å_of_the_defect_or_described_below,_by_their_numbers_in_this_cell,_xyz_in_Å": "the vacant site: -0.28 0.86 -0.04; H 173: 0.00 0.00 0.00; Ga 48: 1.17 -0.64 0.79; Ga 40: -1.82 1.06 0.32; Ga 33: -0.57 2.61 -1.20; O 115: -1.89 -0.11 1.90; O 159: 1.24 3.02 -0.65; O 83: -2.73 0.04 -1.04; O 92: 0.96 0.03 2.59; O 163: 1.20 -2.46 0.56; O 134: 2.84 -0.13 0.21; O 112: 1.58 0.64 -2.33; Zn 68: 2.67 1.64 -0.88; O 89: -0.24 -2.20 -2.37; O 135: -3.18 2.13 1.07; Ga 52: 0.69 -0.80 -3.19; Ga 14: -0.67 -0.40 3.32; O 73: -0.78 0.35 -3.54; Zn 62: 0.70 -3.38 -1.08; Ga 34: -2.43 0.36 -2.91; O 129: -2.05 3.78 -1.38; O 153: -0.04 3.13 -3.10; Zn 63: 0.46 -3.20 2.14", "about_this_form": ["Its H is bonded as at charge +1, and metals nearby trap the two further electrons. Except in Ga-rich films with no In, such forms nearly always lie over their site's form at +1 in HSE06, even with the Fermi level at the conduction edge."], "atoms": [{"line": "O 1s of atom 73", "is": "the most changed O within 4 Å", "neighbours_(and_how_many_O_each_metal_has)": "Ga at 1.77 Å (4 O), Ga at 1.90 Å (5 O)", "from_the_defect_Å": 3.57, "in_the_perfect_film": "Ga at 1.78 Å (4 O), Ga at 1.99 Å (6 O), Ga at 2.09 Å (5 O)", "moved_from_there_Å": 0.76, "initial-state_shift_in_r²SCAN_eV": -1.13, "of_which_the_change_from_the_perfect_film_eV": -0.78, "shift_with_the_hole_eV": {"r²SCAN": -1.23, "LAK": -1.21, "HSE06": -1.27}}, {"line": "Ga 2p of atom 48", "is": "the nearest metal to an H on metal", "neighbours": "O at 1.83, 1.84 and 1.93 Å; H at 1.55 Å; nearest metal Zn at 2.97 Å", "from_the_defect_Å": 1.55, "in_the_perfect_film": "O at 1.83, 1.84, 1.90 and 1.90 Å; nearest metal Zn at 3.16 Å", "moved_from_there_Å": 0.4, "initial-state_shift_in_r²SCAN_eV": -0.27, "of_which_the_change_from_the_perfect_film_eV": -0.29, "shift_with_the_hole_eV": {"r²SCAN": -0.46, "LAK": -0.49, "HSE06": -0.5}}, {"line": "Ga 2p of atom 33", "is": "a metal with a share of the trapped electrons", "neighbours": "O at 1.90, 1.93 and 2.04 Å; nearest metal Ga at 2.51 Å", "from_the_defect_Å": 2.11, "in_the_perfect_film": "O at 1.97, 1.97, 1.99, 2.01, 2.06 and 2.20 Å; nearest metal Ga at 2.77 Å", "moved_from_there_Å": 0.76, "s_electrons_gained_in_r²SCAN": 0.19, "initial-state_shift_in_r²SCAN_eV": 0.24, "of_which_the_change_from_the_perfect_film_eV": 0.2, "shift_with_the_hole_eV": {"r²SCAN": -0.22, "LAK": -0.22, "HSE06": -0.24}}, {"line": "Ga 2p of atom 40", "is": "a metal with a share of the trapped electrons", "neighbours": "O at 1.89, 1.93 and 1.96 Å; H at 2.13 Å; nearest metal Ga at 2.51 Å", "from_the_defect_Å": 1.59, "in_the_perfect_film": "O at 1.82, 1.82, 1.86 and 1.88 Å; nearest metal Ga at 3.13 Å", "moved_from_there_Å": 0.43, "s_electrons_gained_in_r²SCAN": 0.07, "initial-state_shift_in_r²SCAN_eV": 0.2, "of_which_the_change_from_the_perfect_film_eV": 0.02, "shift_with_the_hole_eV": {"r²SCAN": -0.24, "LAK": -0.26, "HSE06": -0.26}}], "other_atoms_within_4_Å": {"columns": "the atom (and its neighbours), its distance from the defect in Å, its initial-state shift in r²SCAN, and the change in that from the perfect film, in eV", "rows": ["O 115 (Ga3) 2.69 0.40 -0.11", "O 159 (Ga2Zn) 2.71 0.10 0.42", "O 83 (Ga3) 2.76 0.38 -0.19", "O 92 (Ga3) 2.76 0.23 -0.17", "O 163 (GaZn2) 2.79 -0.54 -0.09", "O 134 (Ga2Zn2) 2.85 0.01 -0.10", "O 112 (Ga2Zn, was Ga3Zn) 2.88 -0.52 -0.36", "Zn 68 (5 O) 3.17 -0.02 0.07", "O 89 (Ga2Zn) 3.24 -0.08 0.01", "O 135 (Ga2Zn) 3.36 -0.35 -0.32", "Ga 52 (5 O) 3.36 -0.41 -0.35", "Ga 14 (4 O) 3.41 0.00 -0.02", "Zn 62 (4 O) 3.61 -0.17 -0.16", "Ga 34 (4 O) 3.61 0.12 -0.14", "O 129 (Ga2Zn) 3.66 -0.30 -0.17", "O 153 (Ga3) 3.81 0.22 0.34", "Zn 63 (5 O) 3.88 -0.16 -0.04"]}, "initial-state_shifts_in_r²SCAN_of_the_cell's_101_O": {"mean_change_from_the_perfect_film_of_the_12_within_4_Å_eV": -0.13, "greatest_eV": {"here": 0.89, "at_the_same_sites_in_the_perfect_film": 0.97}, "number_over_+0.8_eV": {"here": 2, "at_the_same_sites_in_the_perfect_film": 2}}, "rough_addition_to_the_shifts_beside_the_defect_if_it_were_alone,_with_no_background_or_free_carriers,_as_a_point_charge_in_the_film's_calculated_static_permittivity_eV": -0.24, "mean_seconds_for_one_hole_on_16_vCPUs,_with_the_last_two_starting_from_r²SCAN's_orbitals": {"the start in PBEsol": 325, "r²SCAN": 429, "LAK": 405, "HSE06": 3531}, "run_times": ["r²SCAN ground state, with core levels and field gradients, in VASP, 2 runs (174 atoms): 633 to 650 s each on 16 vCPUs (AMD EPYC, Intel Xeon).", "single points with a core hole in r²SCAN, then LAK, then HSE06, in VASP, 4 runs (174 atoms): 3,895 to 5,141 s each on 16 vCPUs (AMD EPYC, Intel Xeon).", "LAK ground state, with core levels and field gradients, in VASP (174 atoms): 491 s on 16 vCPUs (AMD EPYC).", "HSE06 ground state, with core levels and field gradients, in VASP (174 atoms): 3,075 s on 16 vCPUs (Intel Xeon)."]}